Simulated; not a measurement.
{"series": "Ions by the loss of Cl from GeEtₙCl2, in the gas", "what_changes": "the number of Et ligands, n", "about": "These values are gathered from the members' own records, and the series may have further members that aren't given here. A pair of members is compared in the methods that have both. The methods disagree on it if two put it in opposite orders, each by more than any stated margin, and it's otherwise too close to tell if one is within that margin. Signs are counted likewise. A percentage is null where the mean size is within the margin. Agreement between methods doesn't show that they're right.", "quantities": [{"quantity": "the threshold at 0 K of dissociative attachment, with the electron on what is lost, in eV", "methods_and_checks": ["A threshold is the least energy that an electron has to bring for the parts at rest, with no barrier or resonance calculated, and a negative one means that the step gives out energy. Single points in PySCF, in a triple-zeta basis with diffuse functions (quadruple zeta for CCSD(T)), on ωB97X-D3(BJ) structures, with a shared spin–orbit shift and, unless the value is vertical, zero-point energy. A member may never have been made. Each ion has the lowest form that any start reached. Other isomers weren't searched for, and may lie lower. Thresholds of attachment aren't checked against measurements."], "members": [{"member": "e⁻ + GeCl2 → GeCl + Cl⁻", "ωB97M-V": 0.48, "PBE0-D3(BJ)": 0.55, "r²SCAN-D4": 0.55, "B2GP-PLYP-D3(BJ)": 0.53, "CCSD(T)": 0.5}, {"member": "e⁻ + GeEtCl2 → GeEtCl + Cl⁻", "ωB97M-V": -0.94, "PBE0-D3(BJ)": -0.72, "r²SCAN-D4": -0.66, "B2GP-PLYP-D3(BJ)": -0.83, "CCSD(T)": -0.89}, {"member": "e⁻ + GeEt2Cl2 → GeEt2Cl + Cl⁻", "ωB97M-V": 0.73, "PBE0-D3(BJ)": 0.74, "r²SCAN-D4": 0.67, "B2GP-PLYP-D3(BJ)": 0.78, "CCSD(T)": 0.8}], "agreement": {"margin": 0.05, "all methods": {"on_each_member's_sign": {"agree": 3, "disagree": 0}, "on_each_pair's_order": {"agree": 3, "disagree": 0}}, "PBE0-D3(BJ) against ωB97M-V": {"on_each_member's_sign": {"agree": 3, "disagree": 0}, "on_each_pair's_order": {"agree": 3, "disagree": 0}, "mean_difference": 0.1, "mean_absolute_difference_as_percent_of_the_mean_size": 14.0, "mean_absolute_difference_in_changes_between_members_as_percent_of_their_mean_size": 12.6}, "r²SCAN-D4 against ωB97M-V": {"on_each_member's_sign": {"agree": 3, "disagree": 0}, "on_each_pair's_order": {"agree": 3, "disagree": 0}, "mean_difference": 0.0967, "mean_absolute_difference_as_percent_of_the_mean_size": 19.1, "mean_absolute_difference_in_changes_between_members_as_percent_of_their_mean_size": 20.4}, "B2GP-PLYP-D3(BJ) against ωB97M-V": {"on_each_member's_sign": {"agree": 3, "disagree": 0}, "on_each_pair's_order": {"agree": 3, "disagree": 0}, "mean_difference": 0.07, "mean_absolute_difference_as_percent_of_the_mean_size": 9.8, "mean_absolute_difference_in_changes_between_members_as_percent_of_their_mean_size": 3.6}, "CCSD(T) against ωB97M-V": {"on_each_member's_sign": {"agree": 3, "disagree": 0}, "on_each_pair's_order": {"agree": 3, "disagree": 0}, "mean_difference": 0.0467, "mean_absolute_difference_as_percent_of_the_mean_size": 6.5, "mean_absolute_difference_in_changes_between_members_as_percent_of_their_mean_size": 3.0}}}, {"quantity": "the threshold at 0 K of dissociative ionisation, in eV", "methods_and_checks": ["A threshold is the least energy that an electron has to bring for the parts at rest, with no barrier or resonance calculated, and a negative one means that the step gives out energy. Single points in PySCF, in a triple-zeta basis with diffuse functions (quadruple zeta for CCSD(T)), on ωB97X-D3(BJ) structures, with a shared spin–orbit shift and, unless the value is vertical, zero-point energy. A member may never have been made. Each ion has the lowest form that any start reached. Other isomers weren't searched for, and may lie lower. The check that follows covers only the members that are marked as within it. On 16 measured thresholds of dissociative ionisation (of halomethanes, three hydrides and three carbonyls), ωB97M-V is off by a mean of 0.25 eV (2.1%), which passes the limit of 3% that was set beforehand, as do its trends."], "members": [{"member": "e⁻ + GeCl2 → GeCl⁺ + Cl + 2 e⁻", "ωB97M-V": 11.38, "PBE0-D3(BJ)": 11.49, "r²SCAN-D4": 11.6, "B2GP-PLYP-D3(BJ)": 11.38, "CCSD(T)": 11.4}, {"member": "e⁻ + GeEtCl2 → GeEtCl⁺ + Cl + 2 e⁻", "ωB97M-V": 11.11, "PBE0-D3(BJ)": 11.12, "r²SCAN-D4": 11.18, "B2GP-PLYP-D3(BJ)": 11.1, "CCSD(T)": 11.19}], "agreement": {"margin": 0.05, "all methods": {"on_each_member's_sign": {"agree": 2, "disagree": 0}, "on_each_pair's_order": {"agree": 1, "disagree": 0}}, "PBE0-D3(BJ) against ωB97M-V": {"on_each_member's_sign": {"agree": 2, "disagree": 0}, "on_each_pair's_order": {"agree": 1, "disagree": 0}, "mean_difference": 0.06, "mean_absolute_difference_as_percent_of_the_mean_size": 0.5, "mean_absolute_difference_in_changes_between_members_as_percent_of_their_mean_size": 37.0}, "r²SCAN-D4 against ωB97M-V": {"on_each_member's_sign": {"agree": 2, "disagree": 0}, "on_each_pair's_order": {"agree": 1, "disagree": 0}, "mean_difference": 0.145, "mean_absolute_difference_as_percent_of_the_mean_size": 1.3, "mean_absolute_difference_in_changes_between_members_as_percent_of_their_mean_size": 55.6}, "B2GP-PLYP-D3(BJ) against ωB97M-V": {"on_each_member's_sign": {"agree": 2, "disagree": 0}, "on_each_pair's_order": {"agree": 1, "disagree": 0}, "mean_difference": -0.005, "mean_absolute_difference_as_percent_of_the_mean_size": 0.0, "mean_absolute_difference_in_changes_between_members_as_percent_of_their_mean_size": 3.7}, "CCSD(T) against ωB97M-V": {"on_each_member's_sign": {"agree": 2, "disagree": 0}, "on_each_pair's_order": {"agree": 1, "disagree": 0}, "mean_difference": 0.05, "mean_absolute_difference_as_percent_of_the_mean_size": 0.4, "mean_absolute_difference_in_changes_between_members_as_percent_of_their_mean_size": 22.2}}}, {"quantity": "the threshold at 0 K of dissociative attachment, with the electron on what remains, in eV", "methods_and_checks": ["A threshold is the least energy that an electron has to bring for the parts at rest, with no barrier or resonance calculated, and a negative one means that the step gives out energy. Single points in PySCF, in a triple-zeta basis with diffuse functions (quadruple zeta for CCSD(T)), on ωB97X-D3(BJ) structures, with a shared spin–orbit shift and, unless the value is vertical, zero-point energy. A member may never have been made. Each ion has the lowest form that any start reached. Other isomers weren't searched for, and may lie lower. Thresholds of attachment aren't checked against measurements."], "members": [{"member": "e⁻ + GeCl2 → GeCl⁻ + Cl", "ωB97M-V": 2.85, "PBE0-D3(BJ)": 2.74, "r²SCAN-D4": 2.72, "B2GP-PLYP-D3(BJ)": 2.8, "CCSD(T)": 2.73}, {"member": "e⁻ + GeEtCl2 → GeEtCl⁻ + Cl", "ωB97M-V": 1.62, "PBE0-D3(BJ)": 1.7, "r²SCAN-D4": 1.72, "B2GP-PLYP-D3(BJ)": 1.64, "CCSD(T)": 1.56}], "agreement": {"margin": 0.05, "all methods": {"on_each_member's_sign": {"agree": 2, "disagree": 0}, "on_each_pair's_order": {"agree": 1, "disagree": 0}}, "PBE0-D3(BJ) against ωB97M-V": {"on_each_member's_sign": {"agree": 2, "disagree": 0}, "on_each_pair's_order": {"agree": 1, "disagree": 0}, "mean_difference": -0.015, "mean_absolute_difference_as_percent_of_the_mean_size": 4.3, "mean_absolute_difference_in_changes_between_members_as_percent_of_their_mean_size": 15.4}, "r²SCAN-D4 against ωB97M-V": {"on_each_member's_sign": {"agree": 2, "disagree": 0}, "on_each_pair's_order": {"agree": 1, "disagree": 0}, "mean_difference": -0.015, "mean_absolute_difference_as_percent_of_the_mean_size": 5.1, "mean_absolute_difference_in_changes_between_members_as_percent_of_their_mean_size": 18.7}, "B2GP-PLYP-D3(BJ) against ωB97M-V": {"on_each_member's_sign": {"agree": 2, "disagree": 0}, "on_each_pair's_order": {"agree": 1, "disagree": 0}, "mean_difference": -0.015, "mean_absolute_difference_as_percent_of_the_mean_size": 1.6, "mean_absolute_difference_in_changes_between_members_as_percent_of_their_mean_size": 5.7}, "CCSD(T) against ωB97M-V": {"on_each_member's_sign": {"agree": 2, "disagree": 0}, "on_each_pair's_order": {"agree": 1, "disagree": 0}, "mean_difference": -0.09, "mean_absolute_difference_as_percent_of_the_mean_size": 4.0, "mean_absolute_difference_in_changes_between_members_as_percent_of_their_mean_size": 4.9}}}]}